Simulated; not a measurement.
{"formula": "YMgInS4", "space_group": "Imma", "property": "electronic permittivity and Born charges", "method": {"name": "HSE06 perturbation theory, with the ions held, on the structure from r²SCAN", "program": "dft", "known_error": "In our tests of HSE06 on 19 crystals without moments, the electronic permittivity was typically 2% from the measured one, and at worst 35% too low."}, "notes": ["The indices and the reflectance, at normal incidence, hold well below the gap and above the vibrations, and the polarisability is by Clausius and Mossotti's relation. A single permittivity is a mean over directions, and the single index and the reflectance follow from the mean electronic permittivity. The principal indices are listed lowest first, and the birefringence is their spread.", "Tensors have x along a and y in the plane of a and b, and a Born tensor is that of the atom at its site's listed position, with a row for each direction of the field. An element's sites are numbered in the structure's order.", "The structure's stability wasn't tested in HSE06.", "The remaining notes are on the crystal's structure and ground state.", "The gap in r²SCAN is typically 20 to 30% too narrow, by our tests."], "caution": "Some of these results are doubtful; see the notes after them.", "structure": {"cell": {"a": 7.718, "b": 7.772, "c": 10.917}, "sites": [["Y", "4a", 0, 0, 0], ["Mg", "4c", 0.25, 0.25, 0.25], ["In", "4e", 0, 0.25, 0.6317], ["S", "8h", 0, 0.0213, 0.2485], ["S", "8i", 0.2446, 0.25, 0.0089]], "relaxed_in": "r²SCAN", "starting_structure": "a calculated one from the Alexandria database"}, "values": {"electronic_permittivity": 5.47, "refractive_index": 2.34, "principal_refractive_indices": [2.316, 2.334, 2.365], "birefringence": 0.049, "reflectance_below_the_gap": 0.161, "electronic_polarisability_Å3_per_formula_unit": 23.4, "electronic_permittivity_tensor": [[5.36, 0, 0], [0, 5.59, 0], [0, 0, 5.45]], "born_charges_e": [{"site": "Y", "mean": 3.76, "tensor": [[3.61, 0, 0], [0, 3.88, -0.21], [0, -0.2, 3.78]]}, {"site": "Mg", "mean": 2.37, "tensor": [[2.28, 0, 0.1], [0, 2.49, 0], [0.1, 0, 2.34]]}, {"site": "In", "mean": 3.28, "tensor": [[3.42, 0, 0], [0, 3.15, 0], [0, 0, 3.27]]}, {"site": "S1", "mean": -2.28, "tensor": [[-1.66, 0, 0], [0, -2.61, 0.74], [0, 0.6, -2.59]]}, {"site": "S2", "mean": -2.42, "tensor": [[-3.0, 0, 0.65], [0, -2.15, 0], [0.78, 0, -2.11]]}]}, "ground_state": {"method": "r²SCAN", "program": "dft", "energy_above_hull_meV_per_atom": 28, "magnetic_order": "none"}, "notes_on_the_results": {"notes": ["Where the gap without exact exchange is narrow or closed, as it is here, HSE06's electronic permittivity can be far off."]}, "run_times": {"this_property": ["HSE06 single point (14 atoms, 3×3×3 k-mesh): 18 s on 16 vCPUs (AMD EPYC).", "HSE06 DFPT permittivity and Born charges with their ground state (14 atoms, 3×3×3 k-mesh, 6×6×6 k-mesh for the field's response in a reduced basis, 8×8×8 k-mesh for the sum of the electric susceptibility, 2×2×2 k-mesh for the exact exchange in that response): 17 min on 32 vCPUs (AMD EPYC).", "Together these used 9.2 vCPU-hours."]}}